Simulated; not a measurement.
{"formula": "BiGa2BO6", "space_group": "C2/c", "property": "effective masses", "method": {"name": "r²SCAN without spin–orbit coupling or phonons, as the bare bands' conductivity masses, averaged over each edge's carriers at 300 K", "program": "The DFT code and BoltzTraP2 26.3.1", "known_error": "Without spin–orbit coupling, masses in compounds of Tl, Pb, Bi, Po or At can be far off, and in our tests on two lead chalcogenides were about four times the measured ones or more."}, "notes": ["A carrier's mass is the harmonic mean over directions.", "The distance to the next band is the least at one k-point, among the states within 0.1 eV of the edge.", "Spin–orbit coupling on its heavy atoms can change the masses markedly.", "Coordinates of k are in the reciprocal axes of the conventional cell.", "The remaining notes are on the crystal's structure and ground state.", "With spin–orbit coupling a gap in r²SCAN is usually too narrow, so it needn't be nearer the real one than the gap without."], "values": {"electron_mass_mₑ": 1.9, "electron_masses_by_direction_mₑ": {"along b": 1.2, "at 2° from the normal to the ab plane": 2.2, "at 2° from a": 3.5}, "electron_density_of_states_mass_mₑ": 3.1, "effective_density_of_conduction_states_at_300_K_per_cm3": 1.4e+20, "conduction_bottom_at": "near k = (0.67, 0, 0.02)", "distance_to_the_next_conduction_band_eV": 0.99, "hole_mass_mₑ": 2.8, "hole_masses_by_direction_mₑ": {"at 13° from the normal to the ab plane": 1.9, "along b": 2.3, "at 13° from a": 10}, "hole_density_of_states_mass_mₑ": 4.4, "effective_density_of_valence_states_at_300_K_per_cm3": 2.3e+20, "valence_top_at": "zone-boundary point k = (1, 0, 0)", "distance_to_the_next_valence_band_eV": 0.19}, "structure": {"cell": {"a": 10.525, "b": 8.685, "c": 6.043, "beta": 118.98}, "sites": [["Bi", "4e", 0, 0.1874, 0.25], ["Ga", "8f", 0.2026, 0.4325, 0.1399], ["B", "4e", 0, 0.8187, 0.25], ["O", "8f", 0.0853, 0.2694, 0.9799], ["O", "8f", 0.0987, 0.0841, 0.6978], ["O", "8f", 0.1662, 0.4106, 0.4136]], "relaxed_in": "r²SCAN", "starting_structure": "a calculated one from the Alexandria database"}, "ground_state": {"method": "r²SCAN", "program": "dft", "energy_above_hull_meV_per_atom": 83, "magnetic_order": "none"}, "notes_on_the_results": {"notes": ["The remaining notes are on the crystal's structure and ground state.", "Without spin–orbit coupling, a wide gap in r²SCAN of an oxide of Bi is typically within about 10% of the measured edge of absorption."]}, "run_times": {"this_property": ["r²SCAN single point with band energies, 5 runs (20 atoms, 45 k-points): from 8 s (bands at 66 k-points) to 27 s (bands at 320 k-points) on 16 vCPUs (AMD EPYC), summing to 97 s.", "r²SCAN single point with band energies (20 atoms, 45 k-points, bands at 2 k-points): 10 s on 4 vCPUs (AMD EPYC).", "BoltzTraP2, band interpolation and Boltzmann transport (20 atoms, 5 bands, 571 irreducible k-points): 6 s on 4 vCPUs (AMD EPYC).", "Together these used 27 vCPU-minutes."]}}